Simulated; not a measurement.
{"formula": "CaIn4Sn", "space_group": "Cmcm", "property": "relaxed structure and formation energy", "method": {"name": "r²SCAN", "program": "dft", "known_error": "On alloys and other crystals with few anions or none in our tests, it missed measured formation enthalpies by 0.05 eV per atom and volumes by 1.5% on average. Its competing phases and elements may have used any of our builds. Put on one zero, their energies agreed within 0.13 meV per atom in nine of ten, but about one magnetic run in fifty ended in another state."}, "notes": ["A learned potential took the relaxation's first steps, and DFT finished it. No distortion of lower symmetry was looked for, except any that an order of spins or orbitals brings, so the crystal may be unstable against one.", "The hull is built from a list of measured and predicted phases of these elements, in the same method. Most of those were relaxed by a learned potential and then loosely by DFT, which in a few left the potential's cell as it was.", "The states at the Fermi level are averaged over about 0.1 eV.", "A label such as In1 counts that element's sites, in the structure's order.", "The formation energy is relative to fcc Ca, tetragonal In and grey Sn.", "Our list of phases has no other structure of this formula, so none was compared.", "r²SCAN puts grey tin, the reference for Sn, about 0.1 eV per atom too far below white tin, the metal (against the real difference in Mehl et al., arXiv:2010.07168). So a metal's formation energy can be about 0.1 eV too high for each Sn atom, as our fit to measured intermetallics also finds, with a wide scatter. That changes its energy above the hull only where elemental Sn is a competing phase."], "values": {"formation_energy_eV_per_atom": -0.239, "energy_above_hull_meV_per_atom": 64, "cohesive_energy_eV_per_atom": 2.73, "band_gap_eV": 0.0, "states_at_fermi_level_per_eV_per_atom": 0.46, "unenhanced_sommerfeld_coefficient_mJ_per_K2_per_mol_of_atoms": 1.09, "density_g_per_cm3": 6.49, "volume_Å3_per_atom": 26.34, "magnetic_order": "none", "formation_energy_with_spin_orbit_eV_per_atom": -0.241, "band_gap_with_spin_orbit_eV": 0.0, "states_at_fermi_level_with_spin_orbit_per_eV_per_atom": 0.46, "dimensions_of_bonding": 3, "is_polar": false, "nearest_neighbours_Å": {"In–In": 3.01, "Ca–Sn": 3.23, "In–Sn": 3.23}, "neighbours": {"Ca": "2 Sn at 3.23 Å and 12 In at 3.39 to 3.54 Å", "In1": "5 In at 3.05 to 3.25 Å, 3 Sn (1 at 3.23 and 2 at 3.35 Å) and 3 Ca (2 at 3.45 and 1 at 3.46 Å)", "In2": "5 In at 3.01 to 3.26 Å, 3 Ca (1 at 3.39 and 2 at 3.54 Å) and 3 Sn (1 at 3.59 and 2 at 3.68 Å)", "Sn": "12 In at 3.23 to 3.68 Å and 2 Ca at 3.23 Å"}, "lowest_mixture_of_other_formulas": [{"formula": "CaIn2", "space_group": "P6_3/mmc", "share_of_atoms": 0.5, "formation_energy_eV_per_atom": -0.594, "structure_is_from": "the Materials Project"}, {"formula": "In", "space_group": "Cmce", "share_of_atoms": 0.333, "formation_energy_eV_per_atom": -0.019, "lies_below_the_elements_reference": true, "structure_is_by_analogy": true}, {"formula": "Sn", "share_of_atoms": 0.167}], "energy_above_that_mixture_meV_per_atom": 64}, "structure": {"cell": {"a": 6.44, "b": 18.159, "c": 5.405}, "sites": [["Ca", "4c", 0, 0.1227, 0.25], ["In", "8g", 0.2474, 0.4548, 0.25], ["In", "8g", 0.2528, 0.2866, 0.25], ["Sn", "4c", 0, 0.6094, 0.25]], "relaxed_in": "r²SCAN", "before_relaxation": {"source": "a calculated one from the Alexandria database", "space_group": "Cmcm", "cell": {"a": 6.496, "b": 18.282, "c": 5.457}, "sites": [["Ca", "4c", 0, 0.1234, 0.25], ["In", "8g", 0.2432, 0.4569, 0.25], ["In", "8g", 0.2481, 0.2888, 0.25], ["Sn", "4c", 0, 0.6157, 0.25]]}}, "notes_on_the_results": {"notes": ["The values with spin–orbit coupling rest on a further run, with no atom moved. All the others leave it out. The coupling's change in the states at the Fermi level is only rough, above all near a band's edge, since its tetrahedra aren't corrected for the bands' curvature.", "No moments survive from a start with parallel spins."]}, "run_times": {"relaxation_and_ground_state": ["The learned potential PET-MAD, first guess at the structure, which DFT may not use (12 atoms): 10 s on 4 vCPUs (AMD EPYC).", "r²SCAN single point, 3 runs (12 atoms): from 13 s (96 k-points, light settings) to 23 s (96 k-points, spin-polarised, light settings) on 4 vCPUs, summing to 52 s.", "r²SCAN single point (12 atoms, 280 k-points): 10 s on 16 vCPUs (AMD EPYC).", "r²SCAN relaxation, 2 runs (12 atoms): 15 s (280 k-points, 5 steps) and 20 s (120 k-points, 7 steps) on 16 vCPUs (AMD EPYC).", "r²SCAN single point with band energies (12 atoms, 168 k-points, bands at 138 k-points): 15 s on 16 vCPUs (Intel Xeon).", "r²SCAN single point with density of states (12 atoms, 90 k-points, 720-point k-mesh for the density of states): 19 s on 16 vCPUs (Intel Xeon).", "r²SCAN+SOC single point with density of states (12 atoms, 90 k-points, 720-point k-mesh for the density of states): 1.8 min on 16 vCPUs (Intel Xeon).", "Together these used 54 vCPU-minutes."]}}